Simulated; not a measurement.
{"molecule": "SiMe(OH)2", "what": "The cross section and rate for the ionisation of dihydroxo(methyl)silicon by electrons, with its polarisability, in the gas", "formula": "CH5O2Si", "ligands": {"Me": "methyl", "OH": "hydroxo"}, "about": "Each species is calculated as one molecule in vacuum, in its lowest form found. Molecules are chosen to fill series, and some have never been made.", "series": ["The ions of MMe(OH)2, in the gas", "The ions of Si(OH)2X, in the gas", "The ions of SiMeX2, in the gas", "The ions of SiMeₙ(OH)2, in the gas", "The ions of SiMe₃₋ₙ(OH)ₙ, in the gas", "The ions of SiMe(OH)ₙ, in the gas"], "method": {"structure": "The lowest form found of the neutral, a doublet, from starts that the learned potential OrbMol-v2 proposed. It was relaxed in ωB97X-D3(BJ), in PySCF.", "cross_section": "The binary-encounter-Bethe (BEB) model of Kim and Rudd (Phys. Rev. A 50, 3954), a formula with no fitted constant, on the binding and kinetic energies of Hartree–Fock orbitals from PySCF 2.15.1. Those are in def2-TZVP. The level with the largest share (97%) of the orbital that ωB97X-D3(BJ)'s ion lacks is moved to ωB97M-V's vertical ionisation energy, as is any that lies above that, and the others keep Hartree–Fock's energies, which are often too deep. The rates depend strongly on those levels, so they're rougher than the peak. It's the total over all the ions that a collision gives, but leaves out excitation followed by autoionisation. Orbitals of like energies are listed together. Atoms beyond Ne have that basis uncontracted, and SBKJC core potentials, after Huo and Kim (Chem. Phys. Lett. 319, 576). Ionisation from those cores is left out.", "on_G₀W₀'s_levels": "The same sum, on ωB97X-D3(BJ)'s orbitals in that basis, with their binding energies from PySCF's G₀W₀ (density-fitted, by analytic continuation), and with no level moved. Each estimates a band of the photoelectron spectrum, without spin–orbit coupling, though beyond about 20 eV a real band often breaks up into satellites. Levels that DFT puts deeper than 40 eV only keep DFT's energies, and are marked so. A level's make-up is Löwdin's, in the free atoms' orbitals. Each spin has levels of its own, which only roughly stand for the ion's multiplets.", "dipole_and_polarisability": "ωB97M-V without its VV10 term, in PySCF, with all electrons in x2c-TZVPPall and diffuse functions. The polarisability is the electronic part alone, from the dipole in small static fields."}, "checks_against_measurements": ["On 13 measured peak cross sections of main-group molecules (etchants, CO2 and halides of Si, Ga, Ge and Sn), BEB on Hartree–Fock's levels is off by a mean of 1.54 Å² (20.6%), and it misses the limits that were set beforehand (20% in values, 50% in their differences, and 85% of those with the right sign). Its mean signed error is -9.8%, and its largest is 3.71 Å². Its differences between related molecules are 38% off, and 10 of the 11 that are clearly not zero have the right sign. On those 13, BEB on G₀W₀'s levels is off by 22.7%, and misses the limits too. On 7 more (alcohols, oxides of nitrogen and C2H2), which are too few to judge, the two are off by 12.5% and 20.6%, or 16.1% and 19.5% with a rough value for SiMe4.", "The rates, and the cross sections away from the peak, aren't checked.", "On 240 measured photoelectron bands up to 20 eV, of 50 small closed-shell molecules with no metal (matched in order), G₀W₀ is off by a mean of 0.24 eV (1.6%) and at most 1.0 eV, which passes the limit of 3% that was set beforehand. On 58 measured first bands of closed shells, many with heavy atoms, G₀W₀ is off by a mean of 0.15 eV (1.3%) and at most 0.5 eV, which passes the limit of 3% that was set beforehand. Radicals' aren't checked.", "On 16 measured polarisabilities (of hydrides, halides, three metallocenes and OsO4), ωB97M-V is off by a mean of 0.31 Å³ (3.6%), which passes the limit of 6% that was set beforehand, as do its trends. It had no case like this one, so this counts as unchecked."], "vertical_ionisation_energy_eV": {"ωB97M-V": 7.54, "PBE0-D3(BJ)": 7.73, "r²SCAN-D4": 7.7, "B2GP-PLYP-D3(BJ)": 7.66, "CCSD(T)": 7.68}, "Hartree–Fock_orbitals_[binding_eV,kinetic_eV,electrons]": [[8.7, 26.9, 1, "moved to the ionisation energy"], [12.5, 37.4, 1], [13.2, 42.7, 1], [13.9, 55.1, 2], [14.4, 52.8, 2], [15.0, 34.9, 3], [15.0, 39.4, 1], [15.5, 43.9, 2], [15.7, 45.9, 1], [16.6, 44.8, 1], [19.0, 50.1, 2], [20.3, 42.9, 2], [25.7, 32.0, 2], [36.2, 71.6, 3], [36.9, 69.2, 1], [304.9, 435.9, 2], [559.3, 794.4, 4]], "BEB_cross_section_Å²": {"8 eV": 0.0661, "10 eV": 0.362, "12 eV": 0.621, "15 eV": 1.13, "20 eV": 2.96, "30 eV": 5.89, "50 eV": 8.47, "70 eV": 9.17, "100 eV": 9.1, "200 eV": 7.43, "500 eV": 4.46, "1000 eV": 2.73}, "its_peak": {"eV": 80, "Å²": 9.23}, "BEB_rate_coefficient_for_Maxwellian_electrons_m³_per_s": {"kT = 2 eV": {"value": 3.9e-16, "with_the_methods'_highest_and_lowest_ionisation_energies": [3.4e-16, 3.9e-16]}, "kT = 3 eV": {"value": 2.2e-15, "with_the_methods'_highest_and_lowest_ionisation_energies": [2e-15, 2.2e-15]}, "kT = 5 eV": {"value": 1.2e-14, "with_the_methods'_highest_and_lowest_ionisation_energies": [1.2e-14, 1.2e-14]}, "kT = 10 eV": {"value": 6e-14, "with_the_methods'_highest_and_lowest_ionisation_energies": [5.9e-14, 6e-14]}}, "on_G₀W₀'s_levels": {"G₀W₀_levels_[binding_eV,kinetic_eV,electrons,make-up]": [[7.9, 29.4, 1, "42% Si 3p, 21% Si 3s"], [11.7, 48.5, 1, "57% O 2p, 30% C 2p"], [12.1, 52.0, 1, "67% O 2p, 22% C 2p"], [12.4, 57.7, 1, "92% O 2p"], [12.7, 51.7, 1, "70% O 2p"], [12.7, 58.1, 1, "90% O 2p"], [13.1, 51.4, 1, "66% O 2p"], [13.8, 50.4, 2, "71% O 2p"], [14.0, 41.0, 1, "36% O 2p, 32% C 2p"], [14.2, 35.5, 1, "43% C 2p, 29% H 1s"], [14.5, 29.3, 2, "51% C 2p, 30% H 1s"], [14.6, 34.9, 1, "35% C 2p, 30% O 2p"], [15.0, 37.6, 1, "40% O 2p, 22% C 2p"], [17.7, 51.3, 2, "72% O 2p"], [18.9, 42.8, 2, "63% O 2p"], [22.8, 32.7, 2, "50% C 2s, 35% H 1s"], [31.3, 72.2, 3, "73% O 2s"], [31.8, 69.1, 1, "70% O 2s"], [279.0, 435.5, 2, "99% C 1s", "DFT's"], [522.9, 793.8, 4, "100% O 1s", "DFT's"]], "BEB_cross_section_Å²": {"8 eV": 0.00807, "10 eV": 0.256, "12 eV": 0.494, "15 eV": 1.35, "20 eV": 3.53, "30 eV": 6.77, "50 eV": 9.56, "70 eV": 10.3, "100 eV": 10.1, "200 eV": 8.19, "500 eV": 4.89, "1000 eV": 2.98}, "its_peak": {"eV": 78, "Å²": 10.3}, "BEB_rate_coefficient_for_Maxwellian_electrons_m³_per_s": {"kT = 2 eV": 3.3e-16, "kT = 3 eV": 2.2e-15, "kT = 5 eV": 1.3e-14, "kT = 10 eV": 6.9e-14}, "agreement": "Its first level, at 7.93 eV, is 5% above ωB97M-V's vertical ionisation energy. Its peak is 12% above that on Hartree–Fock's levels, and its rate at kT = 3 eV is within 1% of theirs."}, "in_ωB97M-V": {"dipole_moment_D": 1.38, "mean_polarisability_Å³": 8.01}, "atoms_in_ωB97X-D3(BJ)_Å": "Si 0.000 0.000 0.000; C 1.409 -1.046 0.649; H 2.017 -0.432 1.320; H 1.024 -1.903 1.207; H 2.037 -1.411 -0.165; O -0.842 0.473 1.339; H -1.463 1.196 1.226; O 0.538 1.387 -0.741; H 0.693 1.344 -1.686", "run_times": ["ωB97X-D3(BJ) relaxations of a neutral species, with its vibrations, and its single points in four functionals and with spin–orbit coupling, and its ions at that structure, its Hartree–Fock orbitals and its dipole in small fields, in PySCF (9 atoms): 343 s on 4 vCPUs (AMD EPYC).", "ωB97X-D3(BJ) single points of a neutral and its cation, with the neutral's Hartree–Fock orbitals and G0W0 levels, in PySCF (9 atoms): 46 s on 4 vCPUs (AMD EPYC)."]}